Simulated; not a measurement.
{"property": "hyperfine couplings of a paramagnetic defect, as ESR and ENDOR would see them", "host": "bulk hexagonal BN", "formula": "BN", "defect": "B on a site of N next to Si on a site of B", "symbol": "B_N–Si_B", "charge": 0, "spin_S": "1/2", "method": "Every coupling is calculated by DFT, and not measured, in the plane-wave PAW program VASP 6.6.1 (a patched build), with the tensors as in Szász, Hornos, Marsman and Gali (Phys. Rev. B 88, 075202). Each is under its method's name: the screened hybrid HSE06; DD-PBE0, an unscreened hybrid with a share of 1/ε∞ = 0.262 of exact exchange (with ε∞ from r²SCAN in our DFT code); the meta-GGA r²SCAN; or the GGA PBEsol. With less exact exchange a trapped carrier tends to spread further. The cell has 168 sites, on the measured lattice (Wyckoff, Crystal Structures, volume 1, 1963), with the Γ point alone, a cutoff of 400 eV and the PAW files B, N and Si_GW. The starting structure and the spin came from an earlier search over sites, shapes and spins, in r²SCAN and HSE06 in our DFT code. HSE06 relaxed it at that spin, aiming at forces under 0.05 eV/Å. Each method was then made self-consistent at that one structure and spin, from HSE06's orbitals. The contact term includes VASP's perturbative term for the core's polarisation at B and N, which VASP finds with a GGA's potential in every method. It leaves out the frozen core's polarisation at Si. The calculation is scalar-relativistic, with no spin–orbit coupling, and so has no g shift and no orbital term. It has no vibrations either. Nuclear spins, moments and abundances are from EasySpin's table, after Stone (IAEA INDC(NDS)-0658 and 0650).", "lab_check": "For nuclei other than transition-metal guests' own, the method passed its check against 73 measured couplings of 45 centres: HSE06's median error in a coupling's size was 7%, with 65 within 30%. DD-PBE0's was 7%, r²SCAN's 10% and PBEsol's 19%. HSE06's median error in 16 measured quadrupole couplings' sizes was 8%, and 58 of 71 centres had the point group of their source's model. Signs weren't checked, and many of the measured values were read from abstracts or from others' tables. Another 8 measured centres have no finished calculation.", "known_error": "In tests in HSE06 on a few centres, the largest coupling of the atom with the most spin changed by up to 7% in a cell twice as large (5 centres, in SiC, AlN, Si₃N₄ and HfO₂), by up to 3% with a higher cutoff and finer grids (9 centres), and by under 1% when relaxed further (10). In the first two of those tests, weaker couplings changed by up to 11% and 6%. All of those were at the Γ point. For five more centres in smaller cells of InGaZnO₄, In₂O₃ and ZnO, three of them at a mean-value point, the higher cutoff and finer grids changed none by over 4%. In narrower gaps the spin reaches further, and the errors are larger: for Se⁺ in Si, in PBEsol, 512 sites on a mesh changed the nearest Si's coupling by about 20%, and a weaker one by over a factor of two. Each PAW file was tested on a few small radicals or free ions, against all-electron X2C in PySCF in the same functional, with the coupling's operator by our own code. Each isotope below has VASP's error in a for the worst test with s-like spin, and for the worst with pure p or d spin, whose a comes from polarisation alone, where there was such a test. Those errors are percentages of the all-electron HSE06 value, and a positive one lies on the side away from zero. With p or d spin, much of r²SCAN's and PBEsol's difference from HSE06 in a is this error in the core's treatment, so b and the atoms' spins compare the functionals more fairly. The field gradients weren't tested in that way. Quadrupole couplings of B, Zn, Ga, Ge and In may be somewhat off. Searching 61 defects again, with three times the random moves, found a lower state at 7 of their 183 stable charges (4%).", "definitions": "Couplings are for H = S·A·I, with the state's whole spin S, and include the sign of the isotope's magnetic moment. The isotropic part a is the contact term. The axial part b is half of the dipolar principal value of largest size, so an axial tensor has a + 2b along its axis and a − b across it. At g = 2, 28.0 MHz splits a line by 1 mT. Vzz is the electric field gradient's principal value of largest size, and η is |Vxx − Vyy|/|Vzz|. In the methods other than HSE06, b and Vzz are from the principal values whose axes lie nearest to HSE06's. An atom's spin is the net spin, in electrons, of all the space that is nearer to it than to any other atom, so a vacancy's is shared among its neighbours. The parts by angular momentum are those within its PAW sphere, which misses much of a diffuse orbital and can take in some of a neighbour's. Places are in Å from the defect's middle. They and the axes are in the Cartesian frame of the primitive cell below. A small v is a vacancy.", "structure_in_HSE06": {"in_words": "One B lies 0.98 Å from a 3-fold site of N, with 2 B at 1.61 Å and 1 Si at 1.76 Å. One Si lies 0.52 Å from a 3-fold site of B, with 2 N at 1.66 Å and 1 B at 1.76 Å. Those two atoms are 1.76 Å apart.", "atoms_as_element_x_y_z_spin": ["B 0.74 -0.43 -0.20 0.48", "Si -0.74 0.43 0.20 0.12", "B 0.53 -1.87 0.48 0.06", "B 1.89 0.48 0.48 0.06", "N -0.75 2.02 0.69 0.01", "N -2.13 -0.36 0.69 0.01"]}, "spin_on_all_atoms_by_element": {"HSE06": {"B": 0.66, "N": 0.22, "Si": 0.12}, "DD-PBE0": {"B": 0.66, "N": 0.22, "Si": 0.12}, "r²SCAN": {"B": 0.65, "N": 0.24, "Si": 0.11}, "PBEsol": {"B": 0.64, "N": 0.25, "Si": 0.11}}, "isotopes": {"¹¹B": {"I": "3/2", "γ/2π_MHz/T": 13.663, "Q_barn": 0.04059, "natural_abundance_percent": 80.1, "tests_on_radicals": {"with s-like spin": {"all_electron_a_in_HSE06_MHz": 375, "VASP's_error_percent": {"HSE06": 1, "r²SCAN": 2, "PBEsol": 4}}, "with pure p spin": {"all_electron_a_in_HSE06_MHz": -22.0, "VASP's_error_percent": {"HSE06": 99, "r²SCAN": -81, "PBEsol": 5}}, "VASP's_error_in_b_in_HSE06_percent": 2}}, "²⁹Si": {"I": "1/2", "γ/2π_MHz/T": -8.465, "natural_abundance_percent": 4.6832, "tests_on_radicals": {"with s-like spin": {"all_electron_a_in_HSE06_MHz": -416, "VASP's_error_percent": {"HSE06": 1, "r²SCAN": -5, "PBEsol": 2}}, "with pure p spin": {"all_electron_a_in_HSE06_MHz": -145, "VASP's_error_percent": {"HSE06": 3, "r²SCAN": -15, "PBEsol": 8}}, "VASP's_error_in_b_in_HSE06_percent": -1}}, "¹⁴N": {"I": "1", "γ/2π_MHz/T": 3.078, "Q_barn": 0.02044, "natural_abundance_percent": 99.632, "tests_on_radicals": {"with s-like spin": {"all_electron_a_in_HSE06_MHz": 127, "VASP's_error_percent": {"HSE06": 2, "r²SCAN": 13, "PBEsol": 5}}, "with pure p spin": {"all_electron_a_in_HSE06_MHz": 26.2, "VASP's_error_percent": {"HSE06": 6, "r²SCAN": 67, "PBEsol": 22}}, "VASP's_error_in_b_in_HSE06_percent": 3}}}, "about_the_shells": "No symmetry was imposed on the runs. The approximate point group has those of the crystal's operations that keep the nearby atoms within 0.07 Å (0.2 Å in a flexible network, if its bonds match), and the main spins and their couplings within 15%, in HSE06 or on a mesh if one was run. Spins and tensors are averaged over it, since the supercell and its k-point often have less symmetry than the defect. Where they split like nuclei by more than that, the group found is too low. A shell is the nuclei of one element that lie about as far from the defect's middle and whose principal values match within about 5% of the largest, by symmetry or by chance. Its values are their mean, and its place, neighbours and axis are those of one of them. Only the defect's own atoms, those with the most spin and the most strongly coupled are given, and none that lies nearly as close to the defect's image in the next cell. The values are for one frozen structure, whose spin can be gathered on fewer atoms than ESR finds. A real centre that hops or tunnels between like distortions shows their average, and one on another of the host's sites may differ.", "approximate_point_group": "Cs", "shells": [{"nucleus": "¹¹B", "count": 1, "role": "the defect's own and the one with the most spin in HSE06", "place_Å": "0.74 -0.43 -0.20", "neighbours": "2 B at 1.61 Å and 1 Si at 1.76 Å", "spin_on_each_atom": {"HSE06": 0.484, "DD-PBE0": 0.486, "r²SCAN": 0.488, "PBEsol": 0.441}, "spin_in_its_sphere_in_HSE06": {"s": 0.056, "p": 0.205}, "isotropic_a_MHz": {"HSE06": 242, "DD-PBE0": 241, "r²SCAN": 270, "PBEsol": 237}, "core's_part_of_a_in_HSE06_MHz": -23.6, "axial_b_MHz": {"HSE06": 23.1, "DD-PBE0": 23.1, "r²SCAN": 23.4, "PBEsol": 20.9}, "principal_values_in_HSE06_MHz": [288, 220, 219], "axis_of_b_in_HSE06": "-0.39 0.22 0.89", "quadrupole_coupling_eQVzz/h_MHz": {"HSE06": 3.37, "DD-PBE0": 3.37, "r²SCAN": 3.24, "PBEsol": 3.33}, "η_in_HSE06": 0.48}, {"nucleus": "²⁹Si", "count": 1, "role": "the defect's own", "place_Å": "-0.74 0.43 0.20", "from_the_nearest_atom_with_the_most_spin_Å": 1.76, "neighbours": "2 N at 1.66 Å and 1 B at 1.76 Å", "spin_on_each_atom": {"HSE06": 0.119, "DD-PBE0": 0.119, "r²SCAN": 0.113, "PBEsol": 0.108}, "spin_in_its_sphere_in_HSE06": {"s": 0.002, "p": 0.047, "d": 0.01}, "isotropic_a_MHz": {"HSE06": -11.2, "DD-PBE0": -10.5, "r²SCAN": -23.4, "PBEsol": -17.6}, "axial_b_MHz": {"HSE06": -19.4, "DD-PBE0": -19.4, "r²SCAN": -19.4, "PBEsol": -18.0}, "principal_values_in_HSE06_MHz": [-49.9, 10.5, 5.91], "axis_of_b_in_HSE06": "0.67 -0.38 0.64"}, {"nucleus": "¹¹B", "count": 2, "place_Å": "0.53 -1.87 0.48", "from_the_nearest_atom_with_the_most_spin_Å": 1.61, "neighbours": "2 N at 1.45 to 1.46 Å and 1 B at 1.61 Å", "spin_on_each_atom": {"HSE06": 0.058, "DD-PBE0": 0.058, "r²SCAN": 0.05, "PBEsol": 0.06}, "spin_in_its_sphere_in_HSE06": {"s": -0.003, "p": 0.013}, "isotropic_a_MHz": {"HSE06": -20.9, "DD-PBE0": -21.1, "r²SCAN": -22.4, "PBEsol": -14.2}, "core's_part_of_a_in_HSE06_MHz": -2.31, "axial_b_MHz": {"HSE06": 3.42, "DD-PBE0": 3.42, "r²SCAN": 3.25, "PBEsol": 3.22}, "principal_values_in_HSE06_MHz": [-24.8, -23.7, -14.0], "axis_of_b_in_HSE06": "-0.10 0.11 0.99", "quadrupole_coupling_eQVzz/h_MHz": {"HSE06": 4.27, "DD-PBE0": 4.29, "r²SCAN": 4.28, "PBEsol": 3.97}, "η_in_HSE06": 0.33}, {"nucleus": "¹⁴N", "count": 2, "place_Å": "0.46 -1.74 -2.80", "from_the_nearest_atom_with_the_most_spin_Å": 2.92, "neighbours": "3 B at 1.44 to 1.45 Å", "spin_on_each_atom": {"HSE06": 0.035, "DD-PBE0": 0.035, "r²SCAN": 0.036, "PBEsol": 0.035}, "spin_in_its_sphere_in_HSE06": {"s": 0.003, "p": 0.021}, "isotropic_a_MHz": {"HSE06": 6.59, "DD-PBE0": 6.64, "r²SCAN": 7.63, "PBEsol": 5.74}, "core's_part_of_a_in_HSE06_MHz": -1.58, "axial_b_MHz": {"HSE06": 1.79, "DD-PBE0": 1.8, "r²SCAN": 1.93, "PBEsol": 1.76}, "principal_values_in_HSE06_MHz": [10.2, 4.85, 4.75], "axis_of_b_in_HSE06": "0.06 0.29 0.95", "quadrupole_coupling_eQVzz/h_MHz": {"HSE06": -0.1, "DD-PBE0": -0.11, "r²SCAN": -0.05, "PBEsol": 0.18}}, {"nucleus": "¹⁴N", "count": 1, "place_Å": "-0.80 0.44 -2.84", "from_the_nearest_atom_with_the_most_spin_Å": 3.18, "neighbours": "3 B at 1.45 to 1.46 Å", "spin_on_each_atom": {"HSE06": 0.017, "DD-PBE0": 0.017, "r²SCAN": 0.017, "PBEsol": 0.016}, "spin_in_its_sphere_in_HSE06": {"s": 0.001, "p": 0.011}, "isotropic_a_MHz": {"HSE06": 2.93, "DD-PBE0": 2.96, "r²SCAN": 3.03, "PBEsol": 2.27}, "core's_part_of_a_in_HSE06_MHz": -0.82, "axial_b_MHz": {"HSE06": 0.95, "DD-PBE0": 0.95, "r²SCAN": 0.96, "PBEsol": 0.88}, "principal_values_in_HSE06_MHz": [4.83, 2.02, 1.94], "axis_of_b_in_HSE06": "0.28 -0.16 0.95", "quadrupole_coupling_eQVzz/h_MHz": {"HSE06": -0.17, "DD-PBE0": -0.18, "r²SCAN": -0.16, "PBEsol": -0.09}, "η_in_HSE06": 0.39}, {"nucleus": "¹⁴N", "count": 2, "place_Å": "1.78 -2.51 0.80", "from_the_nearest_atom_with_the_most_spin_Å": 2.54, "neighbours": "3 B at 1.43 to 1.46 Å", "spin_on_each_atom": {"HSE06": 0.024, "DD-PBE0": 0.024, "r²SCAN": 0.027, "PBEsol": 0.026}, "spin_in_its_sphere_in_HSE06": {"s": 0.001, "p": 0.015}, "isotropic_a_MHz": {"HSE06": 1.81, "DD-PBE0": 1.81, "r²SCAN": 2.97, "PBEsol": 1.6}, "core's_part_of_a_in_HSE06_MHz": -1.21, "axial_b_MHz": {"HSE06": 1.33, "DD-PBE0": 1.32, "r²SCAN": 1.52, "PBEsol": 1.4}, "principal_values_in_HSE06_MHz": [4.47, 0.63, 0.33], "axis_of_b_in_HSE06": "0.08 -0.15 0.99", "quadrupole_coupling_eQVzz/h_MHz": {"HSE06": 0.56, "DD-PBE0": 0.56, "r²SCAN": 0.58, "PBEsol": 0.64}, "η_in_HSE06": 0.98}, {"nucleus": "¹⁴N", "count": 2, "place_Å": "-2.13 -0.36 0.69", "from_the_nearest_atom_with_the_most_spin_Å": 3.01, "neighbours": "2 B at 1.43 to 1.45 Å and 1 Si at 1.66 Å", "spin_on_each_atom": {"HSE06": 0.01, "DD-PBE0": 0.01, "r²SCAN": 0.011, "PBEsol": 0.011}, "spin_in_its_sphere_in_HSE06": {"p": 0.006}, "isotropic_a_MHz": {"HSE06": 0.4, "DD-PBE0": 0.41, "r²SCAN": 1.04, "PBEsol": 0.02}, "core's_part_of_a_in_HSE06_MHz": -0.49, "axial_b_MHz": {"HSE06": 0.76, "DD-PBE0": 0.77, "r²SCAN": 0.87, "PBEsol": 0.74}, "principal_values_in_HSE06_MHz": [1.92, -0.49, -0.24], "axis_of_b_in_HSE06": "0.82 0.09 0.56", "quadrupole_coupling_eQVzz/h_MHz": {"HSE06": -0.87, "DD-PBE0": -0.87, "r²SCAN": -0.9, "PBEsol": -0.86}, "η_in_HSE06": 0.58}, {"nucleus": "¹⁴N", "count": 2, "place_Å": "-0.76 -2.51 0.70", "from_the_nearest_atom_with_the_most_spin_Å": 2.73, "neighbours": "3 B at 1.43 to 1.46 Å", "spin_on_each_atom": {"HSE06": 0.015, "DD-PBE0": 0.015, "r²SCAN": 0.017, "PBEsol": 0.017}, "spin_in_its_sphere_in_HSE06": {"p": 0.01}, "isotropic_a_MHz": {"HSE06": -0.06, "DD-PBE0": -0.06, "r²SCAN": 0.57, "PBEsol": -0.42}, "core's_part_of_a_in_HSE06_MHz": -0.79, "axial_b_MHz": {"HSE06": 0.82, "DD-PBE0": 0.82, "r²SCAN": 0.92, "PBEsol": 0.92}, "principal_values_in_HSE06_MHz": [1.59, -1.06, -0.7], "axis_of_b_in_HSE06": "0.21 0.31 0.93", "quadrupole_coupling_eQVzz/h_MHz": {"HSE06": 0.48, "DD-PBE0": 0.48, "r²SCAN": 0.47, "PBEsol": 0.46}, "η_in_HSE06": 0.57}], "agreement_between_methods": {"about": "Each is against HSE06. The overlap is 1 − Σ|s − s′|/Σ(|s| + |s′|) over all atoms, and is 1 where their spins are the same. The counts and the mean are over the shells above that have a principal value of 5 MHz or more in HSE06, and the mean is of the changes' sizes, in the principal value whose axis lies nearest to that of HSE06's largest. DD-PBE0 has nearly HSE06's share of exact exchange in this host, so their agreement is little test.", "DD-PBE0": {"overlap_of_the_atoms'_spins": 1.0, "shells_with_the_same_sign_of_a": "4 of 4", "same_strongest_shell": true, "mean_change_in_the_largest_principal_value_percent": 1}, "r²SCAN": {"overlap_of_the_atoms'_spins": 0.97, "shells_with_the_same_sign_of_a": "4 of 4", "same_strongest_shell": true, "mean_change_in_the_largest_principal_value_percent": 13}, "PBEsol": {"overlap_of_the_atoms'_spins": 0.95, "shells_with_the_same_sign_of_a": "4 of 4", "same_strongest_shell": true, "mean_change_in_the_largest_principal_value_percent": 11}}, "host_crystal": {"space_group": "P6_3/mmc", "primitive_cell_Å": ["2.5040 0.0000 0.0000", "-1.2520 2.1685 0.0000", "0.0000 0.0000 6.6610"], "supercell_matrix": [[-2, 3, -1], [-2, 3, 1], [5, 3, -1]], "nearest_image_Å": 12.8}, "run_times": ["a rough start in PBEsol or PBEsol+U, an HSE06 relaxation, and the couplings in HSE06 and then in the three other methods, in VASP (168 atoms): 2,056 s on 16 vCPUs (AMD EPYC)."]}